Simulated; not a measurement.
{"step": "Ti(NH2)Cl* → TiCl* + NH2*", "face": "TiN(100)", "about": "Part of a network of reactions for the thermal atomic layer deposition of TiN on itself. The slab was cut from the crystal at rev-vdW-DF2's lattice (a = 4.230 Å), and is 6.4 Å thick, with its lowest 50% of atoms held and N and Ti outermost. In rev-vdW-DF2 it had the lowest surface energy of 6 endings with the film's own formula, of 6 low-index faces that aren't polar, each in its smallest cell. In rev-vdW-DF2's tests of this slab with Cl, CO and an adatom, a finer k-mesh than the energies' moved an energy of adsorption by up to 0.03 eV (1.4%), a wider cell (where the site was the same) by 0.010 eV (0.5%), and more held layers by 0.12 eV (6.2%), where the percentages are of those energies' mean size. Its low work function can bring the program's warning of density in the vacuum, but 7.5 Å more vacuum moved the energies of NH₃, NH₂ and Br by under 0.001 eV (0.1% of their binding). Vibrations are taken on a rigid slab, so by the reduced mass the stretch of a bond to one of its N, other than H's, can be a quarter or more too low.", "method": "Plane-wave PAW DFT in our DFT code. rev-vdW-DF2 made the structures and vibrations, from starts that learned potentials proposed, and r²SCAN+rVV10, optB88-vdW and RPBE are single points on those structures. optB88-vdW is close kin to rev-vdW-DF2, so their agreement shows little, and RPBE has no dispersion, so it binds large fragments too weakly. A star marks what is adsorbed. Each fragment is alone in its cell on a clean face, where a film that grows is crowded and rough. Energies are electronic, with no zero-point energy unless they say so. The slab is Ti48N48, with its lowest 48 atoms held, in a cell of 1.07 nm² by 22.5 Å, with a dipole correction. Its k-mesh is 2×2 shifted for structures and 3×3 for energies, which are extrapolated from a Gaussian smearing of 0.2 eV. Each energy had a search for lower electronic states. rev-vdW-DF2's also tested for a magnet, and the other methods have spin only where it found one. Wavenumbers are with the slab held still, so by the reduced mass the stretch of a bond to one of its atoms is too low, by up to about half where that atom is much the lighter. Reactants and products are each at their lowest found, and apart, from runs that aren't among those timed here. Atoms count as bonded within 1.22 times the sum of their covalent radii plus 0.1 Å, and hollows of different stacking aren't told apart.", "search": "The learned potential PET-MAD began 18 scans and 40 guesses with the bonds half made, and refined the lowest, which it also tried at 24 other places. Another learned potential climbed from 32 copies of the lowest tops. DFT tried 3 of the lowest paths, and a lower one may exist. Moves between sites and conformers are taken to be faster than the step. One calculator jumped between all these structures, which is the likely cause of any warning on its trajectory's energy.", "known_errors": ["Against 15 barriers of small molecules on Ru, Rh, Ir and NiAl, derived from measurements (three are those of functionals that match molecular beams, one of them RPBE), the mean absolute error was 0.41 eV (46% of the mean size) in rev-vdW-DF2, 0.50 (55%) in r²SCAN+rVV10, 0.35 (39%) in optB88-vdW and 0.16 (18%) in RPBE. On average rev-vdW-DF2 put the 7 from the gas 0.56 eV (77%) too low, the 5 splittings on the surface 0.29 eV (31%) too low and the 3 recombinations 0.28 eV (22%) too high. In rev-vdW-DF2, 29 differences between them of over 0.2 eV (0.87 on average) were 58% off, and 86% had the right sign. So rev-vdW-DF2 missed our pass mark (0.2 eV and 25%, with differences under 50% off and 85% right in sign). RPBE met it. Trends between faces are barely tested. No measured case had a halogen, a precursor or a large ligand, or was on Mo or a silicide.", "In all 26 whole reactions that were checked against tabulated enthalpies (of metal halides, carbonyls and RuO₄), all four methods put the way from the gaseous precursor to the film too far uphill, by a mean 1.6 to 1.9 eV a molecule (47% to 57% of the mean size). Their spread doesn't show this error, and how it's shared among the steps is unknown.", "A random 162 steps were searched again on PET-MAD alone, about three times as hard and from another seed. In rev-vdW-DF2 its top was over 0.1 eV lower (about 14% of a typical barrier) in 24, and that much higher in 11. Only 10 of the lower ones were converged saddles that lead to the products, and those were at most 0.5 eV lower.", "As a test of the program alone, VASP made r²SCAN+rVV10 single points on the same structures for 1099 steps of smaller fragments without spin. Its barriers differed from our DFT code's by a mean 0.004 eV (0.6% of their mean size), and by at most 0.03."], "outcome": "The top is a saddle that was converged on DFT's forces, with a negative curvature along its mode. DFT relaxations from its two sides gave the structures before and after it. Those could stop at 0.05 eV/Å, so either may be a shelf and no true minimum.", "top_above_the_reactants_eV": {"rev-vdW-DF2": 2.07, "r²SCAN+rVV10": 1.97, "optB88-vdW": 2.04, "RPBE": 2.01, "range": "0.10 eV, 5% of their mean size (0.10 eV without RPBE)"}, "reaction_energy_eV": {"rev-vdW-DF2": 1.97, "r²SCAN+rVV10": 1.87, "optB88-vdW": 1.91, "RPBE": 1.77, "range": "0.20 eV, 11% of their mean size (0.10 eV without RPBE)", "signs": "agree"}, "rates": {"about": "By transition-state theory, at kT/h over the highest in free energy of the top and the two sides, with no tunnelling, diffusion or count of equivalent paths. Where two fragments meet, a constant is per site, and is to be multiplied by both coverages. The adsorbate's atoms vibrate harmonically on a rigid slab, with imaginary modes and those under 50 cm⁻¹ raised to that, which understates the entropy of what is loosely bound.", "°C": [200, 300, 400], "forward": {"rev-vdW-DF2_zero_point_change_to_the_top_eV": -0.01, "rev-vdW-DF2_prefactor_over_the_top_at_300_°C_per_s": "6.8e+12", "log10_rate_constant_per_s": {"rev-vdW-DF2": [-9.1, -5.3, -2.6], "r²SCAN+rVV10": [-8.0, -4.4, -1.8], "optB88-vdW": [-8.8, -5.0, -2.4], "RPBE": [-8.5, -4.7, -2.1], "range": [1.1, 0.9, 0.8], "range_without_RPBE": [1.1, 0.9, 0.8]}}, "backward": {"rev-vdW-DF2_zero_point_change_to_the_top_eV": 0.03, "rev-vdW-DF2_prefactor_over_the_top_at_300_°C_per_s": "9.4e+11", "log10_rate_constant_per_s": {"rev-vdW-DF2": [10.6, 10.8, 11.0], "r²SCAN+rVV10": [10.6, 10.8, 11.0], "optB88-vdW": [10.3, 10.6, 10.8], "RPBE": [9.1, 9.6, 9.9], "range": [1.5, 1.2, 1.1], "range_without_RPBE": [0.3, 0.2, 0.2]}}}, "in_rev-vdW-DF2": {"apart": {"Ti(NH2)Cl*": "Ti to 1 N and 4 Ti; Cl to 1 Ti; N to 1 Ti", "TiCl*": "Ti to 1 N and 4 Ti; Cl to 1 Ti", "NH2*": "N to 1 Ti"}, "along_the_path": {"before": {"eV_against_the_top_on_the_structures_mesh": -1.52, "parting_Ti1–N3_Å": 2.01, "bonded": "Ti to 1 N and 4 Ti; Cl to 1 Ti; N to 1 Ti"}, "top": {"eV_against_the_top_on_the_structures_mesh": 0.0, "parting_Ti1–N3_Å": 3.19, "bonded": "Ti to 1 N and 4 Ti; Cl to 1 Ti; N to 2 Ti"}, "after": {"eV_against_the_top_on_the_structures_mesh": -0.02, "parting_Ti1–N3_Å": 3.56, "bonded": "Ti to 1 N and 4 Ti; Cl to 1 Ti; N to 2 Ti"}}, "at_the_top": {"bonds_to_the_slab_Å": {"Ti1–N(s)": [1.87], "Ti1–Ti(s)": [2.79, 2.89, 3.0, 3.07], "Cl2–Ti(s)": [2.71], "N3–Ti(s)": [2.28, 2.29]}, "own_bonds_Å": {"Ti1–Cl2": 2.33, "N3–H4": 1.03, "N3–H5": 1.03}, "bader_charge_e": -0.33, "bader_charges_e": {"Ti1": 0.99, "Cl2": -0.71, "N3": -1.21, "H4": 0.3, "H5": 0.31}, "work_function_eV": {"clean": 3.17, "with_it": 3.5}, "d_band_centre_of_the_bonded_atoms_when_clean_eV": 0.79, "moment_of_the_cell_μB": 1.63, "largest_move_of_a_slab_atom_Å": 0.22, "wavenumbers_cm-1": "101i 67 86 112 118 229 276 348 356 566 646 735 1471 3308 3411", "structure_Å": "Ti1 0.00 0.00 1.87; Cl2 0.26 -2.17 2.67; N3 2.70 1.69 1.82; H4 2.05 2.24 2.39; H5 3.39 1.27 2.45; Ti(s) -2.32 -0.43 -0.09; Ti(s) -0.63 2.17 -0.11; Ti(s) 2.01 0.49 0.01; Ti(s) 0.26 -2.16 -0.04; N(s) -0.16 0.01 0.00; Ti(s) 3.52 2.85 0.01"}}, "run_times": ["a search for a fragment's poses with the learned potential PET-MAD (101 atoms): 298 s on 16 vCPUs (Intel Xeon).", "a search for a step's saddles with the learned potential PET-MAD (101 atoms): 964 s on 16 vCPUs (AMD EPYC).", "rev-vdW-DF2 search for a saddle and its ends in our DFT code, with the learned potential PET-MAD choosing the steps (101 atoms): 2,228 s on 16 vCPUs (Intel Xeon).", "rev-vdW-DF2 relaxation of a slab in our DFT code (96 atoms): 72 s on 16 vCPUs (Intel Xeon).", "rev-vdW-DF2 single point on a slab in our DFT code, with a search for lower electronic states, 2 runs (96 atoms): 50 to 317 s each on 16 vCPUs (AMD EPYC, Intel Xeon).", "r²SCAN+rVV10 single point on a slab in our DFT code, with a search for lower electronic states (96 atoms): 131 s on 16 vCPUs (AMD EPYC).", "optB88-vdW single point on a slab in our DFT code, with a search for lower electronic states (96 atoms): 105 s on 16 vCPUs (Intel Xeon).", "RPBE single point on a slab in our DFT code, with a search for lower electronic states (96 atoms): 47 s on 16 vCPUs (Intel Xeon).", "searches for saddles and their ends with a learned potential, and not DFT (101 atoms): 12 s on one shared H100.", "rev-vdW-DF2 single point on a slab in our DFT code, with a search for lower electronic states (101 atoms): 254 s on 32 vCPUs (AMD EPYC).", "r²SCAN+rVV10 single point on a slab in our DFT code, with a search for lower electronic states (101 atoms): 437 s on 32 vCPUs (Intel Xeon).", "optB88-vdW single point on a slab in our DFT code, with a search for lower electronic states (101 atoms): 385 s on 32 vCPUs (Intel Xeon).", "RPBE single point on a slab in our DFT code, with a search for lower electronic states (101 atoms): 217 s on 32 vCPUs (Intel Xeon).", "rev-vdW-DF2 force constants of an adsorbate by finite differences in our DFT code (101 atoms): 2,060 s on 16 vCPUs (Intel Xeon)."]}